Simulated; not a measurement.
{"formula": "V2C", "space_group": "Pbcn", "property": "phonon spectrum", "method": {"name": "harmonic phonons by finite displacements in r²SCAN", "program": "The DFT code for the forces and phonopy 4.13 for the interpolation, with our own scripts for the force constants and sums", "known_error": "In our tests on crystals that r²SCAN makes metals without moments, the entropy at 298 K was typically 2% from the measured one and at worst 13% too low (13 crystals), the highest optical frequency at Γ, without any longitudinal shift, typically 4% and at worst 14% (14), and the zone's boundary wasn't tested."}, "notes": ["The force constants are from frozen waves at 9 distinct wavevectors, on a superlattice that is at least 13 Å across.", "The electrons are smeared by 0.15 eV, which weakens any anomaly that comes from the Fermi surface.", "The sums over the modes are given whether or not the crystal survives to each temperature, and leave out anharmonicity, thermal expansion and the electrons' part.", "The k-points can move a metal's low modes far: in our tests a denser mesh raised one by half in one metal, and made a large imaginary one real in another.", "An instability that the Fermi surface causes between the calculated wavevectors could be missed, as could a weak one to a uniform strain.", "The Debye temperature is that of a Debye spectrum with the same mean frequency, and can lie far from the usual one, which rests on the sound waves.", "The dispersion's lines are in the reciprocal axes of the conventional cell, and run from Γ up to the wave that doubles the primitive cell. A point with * is interpolated, which is least sure for the lowest branches, and can make a real mode imaginary.", "Wavevectors q are in the reciprocal axes of the conventional cell.", "The remaining notes are on the crystal's structure and ground state.", "A real form can lie above another if it is made at high pressure or temperature. DFT can also misrank two forms, as r²SCAN puts rutile above anatase, and hcp Co above bcc."], "caution": "The crystal's structure or ground state is in some doubt; see the notes after the results.", "structure": {"cell": {"a": 4.511, "b": 5.738, "c": 5.002}, "sites": [["V", "8d", 0.2427, 0.1169, 0.0758], ["C", "4c", 0, 0.3746, 0.25]], "relaxed_in": "r²SCAN", "starting_structure": "a measured one from the Crystallography Open Database"}, "values": {"has_imaginary_modes": false, "highest_frequency_cm-1": 742, "optical_frequencies_at_gamma_cm-1": [173, 184, 207, 211, 225, 226, 233, 234, 244, 262, 268, 268, 278, 286, 300, 306, 306, 326, 336, 367, 422, 635, 645, 659, 660, 663, 668, 676, 687, 698, 714, 717, 742], "frequencies_at_zone_boundary_cm-1": {"q = (0, 1/2, 0)": [121, 121, 137, 137, 207, 207, 216, 216, 225, 225, 255, 255, 267, 267, 269, 269, 280, 280, 291, 291, 320, 320, 384, 384, 644, 644, 656, 656, 669, 669, 673, 673, 706, 706, 729, 729], "q = (0, 0, 1/2)": [139, 139, 142, 142, 203, 203, 221, 221, 228, 228, 258, 258, 259, 259, 268, 268, 275, 275, 306, 306, 312, 312, 400, 400, 652, 652, 655, 655, 670, 670, 671, 671, 716, 716, 725, 725], "q = (1/2, 0, 0)": [153, 153, 162, 162, 203, 203, 227, 227, 238, 238, 248, 248, 252, 252, 262, 262, 291, 291, 298, 298, 359, 359, 363, 363, 648, 648, 658, 658, 672, 672, 672, 672, 717, 717, 729, 729], "q = (0, 1/2, 1/2)": [157, 157, 157, 157, 201, 201, 201, 201, 243, 243, 243, 243, 270, 270, 270, 270, 291, 291, 291, 291, 353, 353, 353, 353, 654, 654, 654, 654, 671, 671, 671, 671, 715, 715, 715, 715], "q = (1/2, 1/2, 0)": [157, 157, 191, 191, 195, 195, 207, 207, 228, 228, 248, 248, 262, 262, 263, 263, 290, 290, 300, 300, 350, 350, 359, 359, 654, 654, 663, 663, 664, 664, 673, 673, 716, 716, 736, 736], "q = (1/2, 0, 1/2)": [176, 176, 176, 176, 213, 213, 213, 213, 238, 238, 238, 238, 266, 266, 266, 266, 282, 282, 282, 282, 360, 360, 360, 360, 653, 653, 653, 653, 672, 672, 672, 672, 719, 719, 719, 719], "q = (1/2, 1/2, 1/2)": [178, 178, 178, 178, 211, 211, 211, 211, 238, 238, 238, 238, 261, 261, 261, 261, 272, 272, 272, 272, 360, 360, 360, 360, 654, 654, 654, 654, 673, 673, 673, 673, 719, 719, 719, 719]}, "dispersion_cm-1": {"(ζ, 0, 0)": {"ζ = 0": [0, 0, 0, 173, 184, 207, 211, 225, 226, 233, 234, 244, 262, 268, 268, 278, 286, 300, 306, 306, 326, 336, 367, 422, 635, 645, 659, 660, 663, 668, 676, 687, 698, 714, 717, 742], "ζ = 1/4*": [89, 94, 152, 175, 196, 197, 207, 219, 232, 233, 236, 249, 260, 262, 272, 281, 283, 291, 299, 316, 317, 349, 368, 406, 639, 648, 657, 661, 662, 671, 675, 683, 707, 717, 720, 740], "ζ = 1/2": [153, 153, 162, 162, 203, 203, 227, 227, 238, 238, 248, 248, 252, 252, 262, 262, 291, 291, 298, 298, 359, 359, 363, 363, 648, 648, 658, 658, 672, 672, 672, 672, 717, 717, 729, 729]}, "(0, ζ, 0)": {"ζ = 0": [0, 0, 0, 173, 184, 207, 211, 225, 226, 233, 234, 244, 262, 268, 268, 278, 286, 300, 306, 306, 326, 336, 367, 422, 635, 645, 659, 660, 663, 668, 676, 687, 698, 714, 717, 742], "ζ = 1/4*": [66, 69, 119, 163, 182, 200, 210, 215, 236, 238, 239, 249, 263, 270, 272, 272, 286, 293, 302, 310, 313, 326, 368, 410, 640, 644, 660, 660, 663, 670, 670, 681, 702, 711, 719, 739], "ζ = 1/2": [121, 121, 137, 137, 207, 207, 216, 216, 225, 225, 255, 255, 267, 267, 269, 269, 280, 280, 291, 291, 320, 320, 384, 384, 644, 644, 656, 656, 669, 669, 673, 673, 706, 706, 729, 729]}, "(0, 0, ζ)": {"ζ = 0": [0, 0, 0, 173, 184, 207, 211, 225, 226, 233, 234, 244, 262, 268, 268, 278, 286, 300, 306, 306, 326, 336, 367, 422, 635, 645, 659, 660, 663, 668, 676, 687, 698, 714, 717, 742], "ζ = 1/4*": [75, 75, 133, 173, 186, 198, 206, 220, 232, 239, 240, 241, 251, 261, 275, 276, 282, 307, 308, 308, 308, 340, 368, 418, 643, 648, 660, 660, 663, 664, 677, 679, 708, 716, 719, 737], "ζ = 1/2": [139, 139, 142, 142, 203, 203, 221, 221, 228, 228, 258, 258, 259, 259, 268, 268, 275, 275, 306, 306, 312, 312, 400, 400, 652, 652, 655, 655, 670, 670, 671, 671, 716, 716, 725, 725]}}, "density_of_states": {"bin_width_cm-1": 40, "percent_of_modes": [0, 0, 1, 4, 8, 15, 17, 11, 5, 5, 1, 0, 0, 0, 0, 0, 22, 7, 4]}, "mean_frequency_cm-1": 395, "mean_frequency_by_element_cm-1": {"V": 273, "C": 639}, "debye_temperature_of_the_mean_frequency_K": 757, "widest_gap_cm-1": 213, "branch_groups": [{"branches": 24, "range_cm-1": [0, 422], "kinetic_energy_percent": {"V": 95}}, {"branches": 8, "range_cm-1": [635, 687], "kinetic_energy_percent": {"C": 89, "V": 11}}, {"branches": 4, "range_cm-1": [698, 742], "kinetic_energy_percent": {"C": 93}}], "zero_point_energy_meV_per_atom": 73.4, "vibrational_free_energy_meV_per_atom": {"50 K": 73, "100 K": 73, "200 K": 66, "298 K": 52, "600 K": -24, "1000 K": -180}, "vibrational_entropy_J_per_K_mol_atoms": {"50 K": 0.4, "100 K": 2.8, "200 K": 10.0, "298 K": 16.5, "600 K": 31.1, "1000 K": 43.1}, "isochoric_heat_capacity_J_per_K_mol_atoms": {"50 K": 1.3, "100 K": 6.6, "200 K": 14.2, "298 K": 18.3, "600 K": 22.8, "1000 K": 24.1}, "isochoric_specific_heat_at_298_K_J_per_g_K": 0.481, "mean_on_site_force_constant_N_per_m": {"V": 261, "C": 302}, "rms_displacement_along_one_axis_at_298_K_Å": {"V": 0.057, "C": 0.061}, "rms_displacement_along_one_axis_at_0_K_Å": {"V": 0.037, "C": 0.05}, "rms_displacement_by_axis_at_298_K_Å": {"V": {"a": 0.057, "b": 0.056, "c": 0.057}, "C": {"a": 0.062, "b": 0.062, "c": 0.059}}}, "measured": ["Measured on VC0.5 (alloy, orthorhombic, Pbcn): Debye temperature 490 K (calorimetric).", "Measured on V2C (phase not stated): Debye temperature 490 K (calorimetric, low-temperature specific heat).", "Measured: heat capacity 55.9 J/(mol K) (α, 298.15 K).", "Measured on V2C (phase not stated): standard entropy 51 J/(mol K) (298 K).", "Measured on V2C (phase not stated): standard entropy 59.83 J/(mol K) (298 K).", "Measured on V2C (phase not stated): standard entropy 17 J/(K·mol of atoms) (298 K)."], "ground_state": {"method": "r²SCAN", "program": "dft", "energy_above_hull_meV_per_atom": 9, "magnetic_order": "none"}, "notes_on_the_results": {"notes": ["The zone's boundary is listed only where a wave doubles the cell. The softest mode there has 94% of its kinetic energy on V. V moves furthest.", "The remaining notes are on the crystal's structure and ground state.", "The crystal lies 9 meV per atom above another structure of this formula, one built by analogy with a form of Nb₂C, in space group Pnma."]}, "run_times": {"this_property": ["r²SCAN single point, 64 runs: from 14 s (12 atoms, 1,024 k-points) to 14 min (48 atoms, 256 k-points) on 16 vCPUs, summing to 3.6 h.", "phonopy, phonon spectrum and thermal properties from given force constants (12 atoms): 2 s on 4 vCPUs (Intel Xeon).", "phonopy, phonon density of states from given force constants (12 atoms): 2 s on 4 vCPUs (Intel Xeon).", "phonopy, phonon dispersion from given force constants (12 atoms): 1 s on 4 vCPUs (Intel Xeon).", "Together these used 58 vCPU-hours."]}}